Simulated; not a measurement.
{"formula": "ZrTe4", "space_group": "P4/mcc", "property": "band gap", "method": {"name": "HSE06, without phonons or spin–orbit coupling, but for the values that name the coupling", "program": "dft", "known_error": "In our tests HSE06 closed several narrow gaps, of up to 0.3 eV, and an optical one of 0.75 eV. A zero can also be false where the real crystal has a lower symmetry."}, "notes": ["The calculation keeps the crystal's symmetry, so it could miss a gap that needs orbitals or charges to order, or atoms to pair."], "structure": {"cell": {"a": 6.582, "c": 7.273}, "sites": [["Zr", "2a", 0, 0, 0.25], ["Te", "8m", 0.141, 0.3336, 0]], "relaxed_in": "r²SCAN+rVV10", "starting_structure": "a calculated one, made by putting other elements into a structure from the Materials Project or the Crystallography Open Database and relaxing it with the learned potential PET-OMat"}, "values": {"band_gap_eV": 0.0, "band_gap_with_spin_orbit_eV": 0.0}, "ground_state": {"method": "r²SCAN+rVV10", "program": "dft", "energy_above_hull_meV_per_atom": 19, "band_gap_eV": 0.0, "band_gap_with_spin_orbit_eV": 0.0, "magnetic_order": "none"}, "notes_on_the_results": {"notes": ["When HSE06 is made self-consistent with spin–orbit coupling, there is still no gap."]}, "run_times": {"this_property": ["HSE06 single point with band energies (10 atoms, 54 k-points, bands at 7 k-points): 3.2 min on 16 vCPUs (AMD EPYC).", "r²SCAN+SOC single point with band energies (10 atoms, 5×5×5 k-mesh, with a search for the band edges over many further k-points): 20 s on 16 vCPUs (AMD EPYC).", "HSE06+SOC single point with band energies (10 atoms, 54 k-points, bands at 5 k-points): 9.1 min on 32 vCPUs (AMD EPYC).", "r²SCAN single point, 2 runs (10 atoms): 5 s (36 k-points) and 19 s (288 k-points) on 4 vCPUs (AMD EPYC).", "r²SCAN single point with band energies (10 atoms, 150 k-points, bands at 98 k-points): 11 s on 16 vCPUs (AMD EPYC).", "Together these used 5.9 vCPU-hours."]}}